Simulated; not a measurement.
{"formula": "GdZnAsO", "space_group": "P4/nmm", "property": "surface energy and band edges", "of": {"face": "(1 0 1)", "termination": "Gd, with ZnO at 0.46 Å beneath it as cut"}, "method": {"name": "r²SCAN on a slab, with HSE06 for the band edges that are marked so", "program": "dft", "known_error": "Magnets with a gap are untested, and on ten faces of other crystals ionisation energies were on average 0.8 eV too low in r²SCAN and 0.4 eV off in HSE06, and up to 1.7 and 1.1 too low."}, "notes": ["The slab was started in the crystal's magnetic order, and no other was tried at the face.", "The band edges are the crystal's own, and leave out the face's states in the gap.", "The moments are sizes, for each element's outermost atoms, however deep those lie. Each is within a sphere whose radius is about 0.4 of its atom's shortest bond, so a change in that bond at the face changes the value by that alone.", "The cut breaks 10.3 Gd–As (3.30 Å), 5.2 Gd–O (2.28 Å) and 5.2 Zn–As (2.54 Å) bonds per nm², besides 5.2 Zn–Zn (2.80 Å) contacts, for the two new faces together.", "The slab's atoms weren't shaken in DFT, so any distortion that orders the orbitals at the face may have been missed. In our tests with a U on six faces whose ions have a choice of orbitals, shaking lowered two surface energies, by 12 and 23%.", "The slab is bare and stoichiometric. A learned potential (PET-OMat, with Tb for Gd) chose its cut and starting positions, from which r²SCAN relaxed it, with its middle held. A reconstruction may have been missed.", "The remaining notes are on the crystal's structure and ground state.", "The gap in r²SCAN is typically 20 to 30% too narrow, by our tests.", "r²SCAN can choose the wrong magnetic order, or give one to a crystal that really has none."], "values": {"surface_energy_J_per_m2": 0.92, "ionisation_energy_eV": 3.12, "electron_affinity_eV": 1.76, "ionisation_energy_hse06_eV": 3.24, "electron_affinity_hse06_eV": 1.47, "gap_at_face_eV": 1.24, "filled_surface_states_above_valence_top_eV": 0.12, "tensile_surface_stress_averaged_over_directions_N_per_m": 0.5, "outer_atoms_move_out_from_slab_middle_A": {"Gd": -0.24}, "moment_within_spheres_of_topmost_atoms_μB": {"Gd": 6.77}, "their_moment_within_spheres_in_the_crystal_μB": {"Gd": 6.85}}, "structure": {"origin_choice": 2, "cell": {"a": 3.967, "c": 8.923}, "sites": [["Gd", "2c", 0.25, 0.25, 0.3738], ["Zn", "2a", 0.75, 0.25, 0], ["As", "2c", 0.25, 0.25, 0.822], ["O", "2b", 0.75, 0.25, 0.5]], "relaxed_in": "r²SCAN", "starting_structure": "a calculated one from the Materials Project", "slab": {"atoms": 40, "thickness_A": 18.1, "surface_cell": {"a": 3.97, "b": 9.77, "gamma": 90.0}}}, "ground_state": {"method": "r²SCAN", "program": "dft", "energy_above_hull_meV_per_atom": 0, "magnetic_order": "antiferromagnetic"}, "notes_on_the_results": {"notes": ["Another cut of this face gives 0.95 J/m²."]}, "run_times": {"this_property": ["The learned potential PET-OMat, first guess at the structure, which DFT may not use (8 atoms): 10 s on 4 vCPUs (AMD EPYC).", "The learned potential PET-OMat, screening and relaxations of candidate slabs, 3 runs (at most 96 atoms): from 36 s (1 face) to 4.0 min (12 faces) on 16 vCPUs (AMD EPYC), summing to 5.6 min.", "r²SCAN relaxation in a fixed cell, 9 runs (spin-polarised, cell with vacuum): from 32 s (32 atoms, 9 k-points, 6 steps) to 2.4 min (48 atoms, 49 k-points, 3 steps) on 16 vCPUs, summing to 11 min.", "r²SCAN single point, 13 runs (spin-polarised): from 23 s (8 atoms, 1,568 k-points) to 4.1 min (48 atoms, 100 k-points, cell with vacuum) on 16 vCPUs (AMD EPYC), summing to 13 min.", "r²SCAN single point, 7 runs (spin-polarised): from 15 s (8 atoms, 108 k-points) to 95 s (24 atoms, 36 k-points, cell with vacuum) on 4 vCPUs (AMD EPYC), summing to 5.3 min.", "r²SCAN single point with band energies, 4 runs (spin-polarised, cell with vacuum): from 2.1 min (40 atoms, 18 k-points, bands at 21 k-points) to 4.8 min (48 atoms, 100 k-points, bands at 28 k-points) on 16 vCPUs (AMD EPYC), summing to 13 min.", "r²SCAN single point with band energies (8 atoms, 64 k-points, bands at 1 k-point, spin-polarised): 12 s on 4 vCPUs (AMD EPYC).", "HSE06 single point with band energies (8 atoms, 64 k-points, bands at 1 k-point, spin-polarised): 40 s on 16 vCPUs (AMD EPYC).", "PBEsol+U single point (8 atoms, 16 k-points, spin-polarised): 7 s on 4 vCPUs (AMD EPYC).", "HSE06 single point (8 atoms, 64 k-points, spin-polarised): 49 s on 16 vCPUs (AMD EPYC).", "HSE06 single point, 4 runs (spin-polarised, cell with vacuum): from 2.3 min (24 atoms, 8 k-points) to 7.6 min (32 atoms, 16 k-points) on 16 vCPUs (AMD EPYC), summing to 17 min.", "Together these used 17 vCPU-hours.", "These runs were for 5 cuts of its faces together."]}}